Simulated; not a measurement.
{"formula": "Sr4SnSe5", "space_group": "I4", "property": "refractive index and optical absorption", "method": {"name": "r²SCAN+rVV10 by independent particles, moved to HSE06's gap, without excitons, local fields, phonons or spin–orbit coupling", "program": "dft", "known_error": "In our tests on 54 crystals with direct gaps over 1.2 eV, it missed the refractive index measured below the gap by 3% on average, while Abbe numbers were about a quarter too high, and absorption near the edge was often only half the measured."}, "notes": ["The onsets share the error of HSE06's gap. In our tests on 150 semiconductors to which it gave 1 to 4 eV, HSE06 missed the measured gap by 0.3 eV on average, and was up to about 1 eV too narrow in ionic ones.", "Coordinates of k are in the reciprocal axes of the conventional cell.", "The remaining notes are on the crystal's structure and ground state.", "The gap in r²SCAN+rVV10 is typically 20 to 30% too narrow, by our tests."], "structure": {"cell": {"a": 9.817, "c": 6.231}, "sites": [["Sr", "8c", 0.1011, 0.2995, 0], ["Sn", "2a", 0, 0, 0.4824], ["Se", "2a", 0, 0, 0.0397], ["Se", "8c", 0.0993, 0.2984, 0.4988]], "relaxed_in": "r²SCAN+rVV10", "starting_structure": "a calculated one from the Alexandria database"}, "values": {"refractive_index_at_long_wavelengths": 2.49, "electronic_permittivity": 6.18, "refractive_index_at_589_nm": 2.79, "refractive_index_at_589_nm_by_polarisation": {"across c": 2.65, "along c": 3.07}, "birefringence_at_long_wavelengths": 0.107, "birefringence_at_589_nm": 0.421, "abbe_number": null, "onset_of_direct_absorption_at_1_per_μm_eV": 2.53, "onset_above_band_gap_eV": 0.05, "onset_of_direct_absorption_at_10_per_μm_eV": 2.53, "direct_absorption_at_589_nm_per_μm": 0, "efficiency_of_an_ideal_solar_cell_0.5_μm_thick_by_direct_absorption_percent": 11.7}, "ground_state": {"method": "r²SCAN+rVV10", "program": "dft", "energy_above_hull_meV_per_atom": 20, "magnetic_order": "none"}, "notes_on_the_results": {"notes": ["Every transition is moved up by 0.30 eV, which makes the least direct gap 2.53 eV, as in HSE06. The band gap in HSE06 is 2.48 eV, and without phonons nothing is absorbed between the two.", "The transition across r²SCAN+rVV10's least direct gap, at the zone-boundary point k = (0.5, 0, 0.5), is allowed: its Kane energy 2|p|²/m is 4.30 eV, as a mean over polarisations (0.01 across c and 13 along c).", "Some polarisation reaches 1 per μm at 2.53 eV, and at 3.16 eV all of them do, a spread of 0.63 eV. By axis, it is first reached at 3.16 eV across c and 2.53 eV along c.", "Up to 10 eV, the mean ε₂, smoothed, has a peak of 13 at 4.7 eV.", "The mean index rises by 0.9040 from 656 to 486 nm, for an Abbe number of 2.0, which doesn't count, since the crystal absorbs at or near those wavelengths.", "Sunlight (AM1.5G) offers 6.4 mA/cm² above the band gap of 2.48 eV, of which a film 500 nm thick on a mirror, with no reflection at its front, absorbs 5.8. With only the radiative loss of a perfect absorber with that gap, a film's efficiency would be 11.7%."]}, "run_times": {"this_property": ["HSE06 single point with band energies (10 atoms, 45 k-points, bands at 7 k-points): 55 s on 16 vCPUs (AMD EPYC).", "r²SCAN+rVV10 single point with independent-particle optics, 2 runs (10 atoms, 48 k-points): 40 s (1 k-point for the optics, 40 empty bands) and 5.2 min (73 empty bands) on 4 vCPUs (AMD EPYC).", "Together these used 38 vCPU-minutes."]}}